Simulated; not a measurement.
{"formula": "TaRh3", "space_group": "Pm-3m", "property": "relaxed structure and ground state", "method": {"name": "LAK", "program": "VASP 6.6.1", "in_general": "The crystal is relaxed with density functional theory in VASP, a plane-wave PAW code, using LAK, a meta-GGA functional, with spin. DFT starts from a learned potential's guess (PET-MAD or PET-OMat) where that lies near the starting structure, and from the starting structure too where the guess goes far. A few collinear magnetic orders are tried wherever a moment survives, and the relaxation keeps the starting symmetry unless such an order lowers it. All this is at 0 K, for perfectly ordered crystals, without zero-point energy, spin–orbit coupling, a Hubbard U or long-range dispersion forces. VASP gives the energies, forces and stresses, and our own optimiser moves the atoms and the cell, with the stress corrected for the finite cutoff."}, "values": {"volume_Å3_per_atom": 15.03, "density_g_per_cm3": 13.53, "formation_energy_eV_per_atom": -0.607, "band_gap_eV": 0.0, "magnetic_order": "none"}, "structure": {"cell": {"a": 3.917}, "sites": [["Ta", "1a", 0, 0, 0], ["Rh", "3c", 0, 0.5, 0.5]], "relaxed_in": "LAK", "starting_structure": "a measured one from the Crystallography Open Database", "before_relaxation": {"space_group": "Pm-3m", "cell": {"a": 3.86}, "sites": [["Ta", "1a", 0, 0, 0], ["Rh", "3c", 0, 0.5, 0.5]]}}, "measured": ["Measured at an unlisted temperature: a = 3.860 Å (Transactions of the American Institute of Mining, Metallurgical and Petroleum Engineers 215, 976, 1959; COD 1537859). The relaxed volume is 4.5% larger."], "notes_on_the_results": {"notes": ["Relaxed TaRh₃: space group Pm-3m, 4 atoms in the primitive cell, 15.03 Å³ per atom, 13.53 g/cm³", "Neighbours: Ta has 12 Rh at 2.77 Å [cuboctahedron]. Rh has 4 Ta at 2.77 Å and 8 Rh at 2.77 Å [cuboctahedron]. The shortest Ta–Ta distance is 3.92 Å.", "Formation energy: −0.607 eV per atom, from bcc Ta (space group Im-3m) and fcc Rh (space group Fm-3m).", "Magnetism: no moments. No lower state came from starting with parallel spins. The first, coarse run had moments, which died in the relaxation.", "Band gap (LAK): none, so it is a metal. The density of states at the Fermi level, averaged over about 0.1 eV, is 0.47 per eV per atom."]}, "run_times": {"this_calculation": ["VASP, LAK single point, 3 runs (4 atoms, light settings): from 34 s (500 k-points) to 85 s (500 k-points, spin-polarised) on 4 vCPUs (AMD EPYC), summing to 2.8 min.", "The learned potential PET-OMat, finite-difference Hessian to precondition DFT's relaxation, 3 runs (4 atoms): 6 to 9 s each on 4 vCPUs (AMD EPYC), summing to 23 s.", "VASP, LAK relaxation (4 atoms, 500 k-points, spin-polarised, 4 steps): 6.7 min on 4 vCPUs (AMD EPYC).", "VASP, LAK relaxation (4 atoms, 2,048 k-points, 3 steps): 2.9 min on 16 vCPUs (AMD EPYC).", "VASP, LAK relaxation, with its SCF unconverged, 2 runs (4 atoms, 500 k-points, spin-polarised): 2.9 to 3.1 min each on 4 vCPUs (AMD EPYC).", "VASP, check of an input that wasn't run, unfinished: 2 s on 4 vCPUs (AMD EPYC).", "VASP, LAK single point with band energies (4 atoms, 686 k-points, bands at 85 k-points): 2.1 min on 4 vCPUs (AMD EPYC).", "Together these used 2.0 vCPU-hours."]}}